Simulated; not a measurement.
{"formula": "La3MnGa5O14", "space_group": "P321", "property": "surface energy and band edges", "of": {"face": "(1 0 -1 1)", "terminations": ["2 O, with La at 0.54 Å, O at 0.67 Å, Ga at 1.19 Å, Ga at 1.46 Å, 3 O at 1.65 Å and LaMn at 2.28 Å beneath it as cut", "O, with 2 O at 1.46 Å, Ga at 1.68 Å and La at 2.01 Å beneath it as cut"]}, "method": {"name": "r²SCAN+U (U = 1.7 eV on Mn) on a slab", "program": "dft"}, "notes": ["The cut isn't flat, but goes round some atoms.", "The cut breaks 18.1 La–O (2.40 to 2.85 Å), 4.2 Mn–O (1.92 Å) and 1.4 Ga–O (1.87 Å) bonds per nm², besides 5.6 Ga–O (2.66 Å) contacts, for the two new faces together.", "The slab's two sides differ, so its energy and stress are their means, and any pair of numbers is in the order of the terminations.", "With a U, the d or f electrons at a face may have several states, and no other was sought.", "The slab is bare and stoichiometric. A learned potential (PET-OMat) chose its cut.", "The remaining notes are on the crystal's structure and ground state.", "In our tests on oxides, the gap in r²SCAN with a U missed measured ones by 0.5 eV on average, and was about as often too wide as too narrow.", "r²SCAN+U can choose the wrong magnetic order, or give one to a crystal that really has none."], "caution": "Some of these results are doubtful; see the notes after them.", "values": {"mean_surface_energy_J_per_m2": null, "ionisation_energy_eV": null, "electron_affinity_eV": null}, "structure": {"cell": {"a": 8.22, "c": 5.08}, "sites": [["La", "3e", 0.4203, 0, 0], ["Mn", "1a", 0, 0, 0], ["Ga", "2d", "1/3", "2/3", 0.4688], ["Ga", "3f", 0.7631, 0, 0.5], ["O", "2d", "1/3", "2/3", 0.8233], ["O", "6g", 0.0773, 0.2122, 0.7702], ["O", "6g", 0.1487, 0.6942, 0.3055]], "relaxed_in": "r²SCAN+U (U = 1.7 eV on Mn)", "starting_structure": "a guess, made by putting other elements into another crystal's structure, and relaxing or resizing it with learned potentials", "slab": {"atoms": 230, "thickness_A": 20.7, "surface_cell": {"a": 8.22, "b": 17.49, "gamma": 90.0}}}, "ground_state": {"method": "r²SCAN+U", "program": "dft", "energy_above_hull_meV_per_atom": 0, "magnetic_order": "antiferromagnetic"}, "notes_on_the_results": {"notes": ["As cut, the slab has an electric field inside, from a polar cut or from charge that passes between its sides, and it wasn't relaxed. Another termination of this face needn't have one. Such a field tilts a slab's levels, and makes its energy depend on its thickness. So its figures are unreliable, and none is given as a value."], "on_the_method": {"known_error": "None applies, since it gives no value."}}, "run_times": {"this_property": ["The learned potential PET-OMat, first guess at the structure, which DFT may not use (46 atoms): 12 s on 4 vCPUs (AMD EPYC).", "The learned potential PET-OMat, screening and relaxations of candidate slabs, 6 runs: from 11 s (at most 96 atoms) to 16 min (at most 200 atoms, 5 faces) on 16 vCPUs, summing to 39 min.", "r²SCAN+U relaxation in a fixed cell, 6 runs (spin-polarised, cell with vacuum): from 77 s (138 atoms, 2 k-points, 6 steps) to 15 min (230 atoms, 2 k-points, 8 steps) on 16 vCPUs, summing to 24 min.", "r²SCAN+U single point, 13 runs (spin-polarised): from 38 s (46 atoms, 36 k-points) to 28 min (230 atoms, 6 k-points, cell with vacuum) on 16 vCPUs, summing to 71 min.", "r²SCAN+U single point, 3 runs (spin-polarised): from 4.1 min (46 atoms, 448 k-points) to 89 min (230 atoms, 28 k-points, cell with vacuum) on 32 vCPUs (Intel Xeon), summing to 2.1 h.", "r²SCAN+U single point with band energies, 4 runs (spin-polarised): from 20 s (46 atoms, 18 k-points, bands at 1 k-point) to 32 min (230 atoms, 6 k-points, bands at 14 k-points, cell with vacuum) on 16 vCPUs (Intel Xeon), summing to 75 min.", "HSE06 single point with band energies (46 atoms, 18 k-points, bands at 1 k-point, spin-polarised): 1.7 min on 32 vCPUs (Intel Xeon).", "HSE06 single point, 2 runs (spin-polarised, cell with vacuum): 11 min (92 atoms, 4 k-points) and 17 min (138 atoms, 2 k-points) on 16 vCPUs (Intel Xeon).", "Together these used 130 vCPU-hours.", "These runs were for 5 cuts of its faces together."]}}